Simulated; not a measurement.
{"formula": "LaYAuZn", "space_group": "F-43m", "property": "optical response and colour of a metal", "method": {"name": "r²SCAN", "program": "dft", "known_error": "In our tests on 21 metals, its reflectance near 633 nm missed the measured one by 4 percentage points in the median, but by 19 to 28 in copper, TiN and AuAl₂, and in an earlier test by 38 in VN."}, "notes": ["The spectrum is that of independent particles, without local fields or spin–orbit coupling. The free electrons' damping isn't calculated, but taken as 0.1 eV. The transitions between bands are smeared by 0.1 eV, and their lifetimes, which would smooth peaks and dips, are left out.", "A reflectance is a flat surface's at normal incidence, and the colour is that of its mirror reflection in daylight. They and ε are means over polarisations. The film is free-standing and has that mean ε, and the sunlight is AM1.5G. The sphere is far smaller than the wavelength, and a value for a range is a mean over photon energy. The dip is the lowest clear local minimum from 390 to 750 nm, and its place is only rough.", "r²SCAN puts the filled d bands of Au too high, so any transitions from them begin too low, in a true metal by some tenths of an eV. r²SCAN misplaces the f levels of La, so the transitions from or to them are unreliable.", "The lowest plasmon is taken as the first energy at which ε₁ rises through zero with an ε₂ under 2, or under 5 if that zero is sharp. The strongest peak of energy loss can lie far higher. Over 8 eV ε₁ often grazes zero, so the plasmon can be many eV wide, and another zero could have counted. Its energy hasn't been tested against measurement."], "structure": {"cell": {"a": 7.362}, "sites": [["La", "4a", 0, 0, 0], ["Y", "4b", 0.5, 0.5, 0.5], ["Au", "4c", 0.25, 0.25, 0.25], ["Zn", "4d", 0.75, 0.75, 0.75]], "relaxed_in": "r²SCAN", "starting_structure": "a calculated one from the Alexandria database"}, "values": {"unscreened_plasma_energy_of_free_electrons_eV": 4.42, "lowest_plasmon_eV": 12.02, "interband_onset_eV": null, "reflectance_percent": {"450 nm": 54, "550 nm": 47, "633 nm": 52, "650 nm": 52}, "permittivity_at_633_nm": {"ε1": -2.9, "ε2": 13}, "dip_in_reflectance": {"wavelength_nm": 540, "reflectance_percent": 46}, "interband_ε2": {"0.5 eV": 73, "0.75 eV": 43, "1 eV": 32, "1.25 eV": 22, "1.5 eV": 17, "2 eV": 13, "3 eV": 7.4, "5 eV": 7.4}, "plasmonic_quality_−ε1/ε2_at_633_nm": 0.22, "colour_CIELAB": {"L*": 76, "a*": 5, "b*": -4, "C*": 6}, "sunlight_absorbed_by_an_opaque_piece_percent": 40, "daylight_through_a_10_nm_film_percent": 34, "absorption_of_a_small_sphere_in_water_um2_per_um3": {"400 to 700 nm": 24, "700 to 1350 nm": 6.6}, "mean_interband_ε2_from_800_to_2500_nm": 34}, "ground_state": {"method": "r²SCAN", "program": "dft", "energy_above_hull_meV_per_atom": 69, "magnetic_order": "none"}, "notes_on_the_results": {"notes": ["The mean ε₁ first rises through zero at 3.31 eV, but with an ε₂ of 5.6 that is too damped to count as a plasmon. The lowest zero that is sharp, or has little loss, is the plasmon at 12.02 eV.", "Up to 8 eV, the mean ε₂ of the transitions between bands has local peaks of 80 at 0.4 eV, 7.6 at 3.6 eV, 10 at 4.8 eV and 7.6 at 6.0 eV. It is already over 1 at 0.3 eV, the lowest energy that is looked at, so no onset is given. A clear window, in which it stays under 1 just above the plasmon, is looked for only where the plasmon lies under 5 eV.", "Between 0.5 and 5 eV, a small sphere of it in water absorbs with its most prominent peak at 3.16 eV, where its cross-section for each volume is 58 μm² per μm³ and ε is −2.3 + 5.6i. By 5 eV that cross-section has risen further, to 70. The sphere's plasmon needs ε₁ near −3.5 and a small ε₂."]}, "run_times": {"this_property": ["r²SCAN single point with independent-particle optics (4 atoms, 9×9×9 k-mesh, 73 bands, k·p interpolation between the k-points): 48 s on 4 vCPUs (Intel Xeon)."]}}